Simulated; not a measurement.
{"formula": "Rb3NaCu2P2", "space_group": "Pm", "property": "band gap", "method": {"name": "HSE06, without phonons or spin–orbit coupling, but for the values that name the coupling", "program": "dft", "known_error": "In our tests on 80 compounds of Cu or Ag, HSE06 missed the measured gap by 0.35 eV on average, and was usually too narrow."}, "notes": ["Coordinates of k are in the reciprocal axes of the conventional cell."], "structure": {"cell": {"a": 6.143, "b": 5.591, "c": 6.44, "beta": 105.22}, "sites": [["Rb", "1a", 0, 0, 0], ["Rb", "1a", 0.3583, 0, 0.6818], ["Rb", "1b", 0.0974, 0.5, 0.3683], ["Na", "1b", 0.7094, 0.5, 0.6546], ["Cu", "2c", 0.5647, 0.2406, 0.2073], ["P", "1a", 0.7828, 0, 0.4509], ["P", "1b", 0.3907, 0.5, 0.9592]], "relaxed_in": "r²SCAN+rVV10", "starting_structure": "a calculated one from the Open Quantum Materials Database"}, "values": {"band_gap_eV": 1.64, "gap_type": "indirect", "valence_top_at": "zone-boundary point k = (0.5, 0, −0.5)", "conduction_bottom_at": "Γ", "least_direct_gap_eV": 1.77, "least_direct_gap_at": "Γ", "band_gap_with_spin_orbit_eV": 1.63}, "ground_state": {"method": "r²SCAN+rVV10", "program": "dft", "energy_above_hull_meV_per_atom": 33, "band_gap_eV": 1.14, "magnetic_order": "none"}, "notes_on_the_results": {"notes": ["The gap with spin–orbit coupling is HSE06's, less the 0.01 eV that the coupling takes from the gap in r²SCAN on this structure."]}, "run_times": {"this_property": ["HSE06 single point with band energies (8 atoms, 80 k-points, bands at 4 k-points): 40 s on 16 vCPUs (Intel Xeon).", "r²SCAN single point, 2 runs (8 atoms): 14 s (40 k-points) and 28 s (180 k-points) on 4 vCPUs (Intel Xeon).", "r²SCAN single point with band energies, 2 runs (8 atoms, 40 k-points): 13 s (bands at 20 k-points) and 27 s (bands at 111 k-points) on 4 vCPUs (Intel Xeon).", "r²SCAN+SOC single point with band energies (8 atoms, 40 k-points, with a search for the band edges over many further k-points): 40 s on 16 vCPUs (Intel Xeon).", "Together these used 27 vCPU-minutes.", "Of these, the runs added for a study of the band edges with spin–orbit coupling (methods run: r²SCAN, r²SCAN+SOC) used 16 vCPU-minutes.", "A calculation may also rest on runs that weren't added for it."]}}